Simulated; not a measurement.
{"formula": "NaBa3NbO6", "space_group": "R-3c", "property": "dielectric response", "method": {"name": "r²SCAN perturbation theory, at 0 K", "program": "dft", "known_error": "In our tests against measurements, in r²SCAN, electronic permittivities under 5, in transition metals' compounds, were typically 10% off (4 crystals), and static ones from 20 to 40 were 16% off (20, mostly measured at room temperature)."}, "notes": ["The indices and the reflectance, at normal incidence, hold well below the gap and above the vibrations, and the polarisability is by Clausius and Mossotti's relation. A single permittivity is a mean over directions, and the single index and the reflectance follow from the mean electronic permittivity. The principal indices are listed lowest first, and the birefringence is their spread.", "Tensors have x along a and y in the plane of a and b, and a Born tensor is that of the atom at its site's listed position, with a row for each direction of the field.", "The listed frequencies are harmonic, at Γ and transverse, with each degenerate set given once. Stability away from Γ wasn't calculated.", "The remaining notes are on the crystal's structure and ground state.", "In a wide-gap oxide of Ti, V, Nb, Ta, Mo or W, the gap in r²SCAN is typically 0 to 15% below the measured edge of absorption, by our tests."], "values": {"static_permittivity": 22.0, "electronic_permittivity": 4.0, "ionic_permittivity": 18.0, "refractive_index": 2.0, "principal_refractive_indices": [1.959, 2.022, 2.022], "birefringence": 0.063, "reflectance_below_the_gap": 0.111, "electronic_polarisability_Å3_per_formula_unit": 21.8, "static_permittivity_tensor": [[25.2, 0, 0], [0, 25.2, 0], [0, 0, 15.7]], "electronic_permittivity_tensor": [[4.09, 0, 0], [0, 4.09, 0], [0, 0, 3.84]], "born_charges_e": [{"site": "Na", "mean": 1.01, "tensor": [[0.82, 0, 0], [0, 0.82, 0], [0, 0, 1.38]]}, {"site": "Ba", "mean": 2.76, "tensor": [[2.72, 0, 0], [0, 3.02, 0.52], [0, 0.52, 2.56]]}, {"site": "Nb", "mean": 6.33, "tensor": [[6.58, 0.01, 0], [-0.01, 6.58, 0], [0, 0, 5.84]]}, {"site": "O", "mean": -2.61, "tensor": [[-2.25, 0.53, -0.48], [0.5, -3.08, 1.0], [-0.43, 0.94, -2.48]]}], "infrared_active_frequencies_cm-1": [75, 78, 104, 130, 145, 168, 180, 202, 249, 260, 266, 316, 344, 355, 412, 423, 477], "permittivity_that_each_adds": [0.28, 0.01, 0.02, 0.88, 9.04, 0.57, 0.44, 0.12, 0.06, 1.99, 0.3, 2.25, 0.48, 0.49, 0.04, 0.48, 0.58], "other_optical_frequencies_cm-1": [84, 89, 94, 102, 110, 121, 142, 150, 172, 173, 181, 194, 206, 244, 270, 366, 373, 383, 388, 410, 465, 473, 508, 674, 675], "highest_polar_longitudinal_frequency_cm-1": 611}, "structure": {"cell": {"a": 10.29, "c": 11.934}, "sites": [["Na", "6a", 0, 0, 0.25], ["Ba", "18e", 0.3525, 0, 0.25], ["Nb", "6b", 0, 0, 0], ["O", "36f", 0.0204, 0.1688, 0.4019]], "relaxed_in": "r²SCAN", "starting_structure": "a calculated one from the Materials Project"}, "ground_state": {"method": "r²SCAN", "program": "dft", "energy_above_hull_meV_per_atom": 0, "magnetic_order": "none"}, "notes_on_the_results": {"notes": ["Of the 18.0 that the ions add to the mean permittivity, 9.04 comes from the vibration at 145 cm⁻¹ (kinetic energy 45% O, 29% Ba and 22% Na), 2.25 from that at 316 cm⁻¹ (56% Nb and 35% O) and 1.99 from that at 260 cm⁻¹ (54% Na and 44% O). The lowest vibration that adds 0.1 or more is at 75 cm⁻¹ (95% Ba), and adds 0.28. The polar vibrations' mean frequency, weighted by what each adds and taken over inverse squares, is 168 cm⁻¹.", "The lowest optical vibration's kinetic energy is 95% Ba, and the highest one's 100% O.", "The structure's symmetry forbids piezoelectricity."]}, "run_times": {"this_property": ["r²SCAN DFPT Γ-point phonons, permittivity and Born charges with their ground state (22 atoms, 32 k-points, further k-points of its own for the field's response): 4.5 min on 4 vCPUs (Intel Xeon Platinum 8259CL)."]}}